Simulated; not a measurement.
{"formula": "Sn2GeS4", "space_group": "P2_1/c", "property": "spin–orbit splittings at the band edges", "method": {"name": "r²SCAN with spin–orbit coupling", "program": "dft", "known_error": "In our tests on 11 semiconductors with no atom heavier than tellurium, r²SCAN's split-off energies were typically 5% under the measured ones (in Carrier and Wei, arXiv:cond-mat/0403409), while its gaps are usually too narrow, and its spin splittings have had only one test against measurement (Sakano et al., arXiv:1205.3005)."}, "notes": ["The bands, and so the gap, were made self-consistent with spin–orbit coupling, with no atom moved.", "The crystal has an inversion, which with time reversal keeps every level twofold, so no band's spins are split.", "Coordinates of k are in the reciprocal axes of the conventional cell.", "The remaining notes are on the crystal's structure and ground state.", "The gap in r²SCAN+rVV10 is typically 20 to 30% too narrow, by our tests."], "values": {"r²SCAN_gap_without_the_coupling_eV": 1.71, "r²SCAN_gap_with_the_coupling_eV": 1.7, "valence_top_at": "near k = (0.42, 0, 0.17)", "conduction_bottom_at": "Γ", "valence_spin_splitting_meV": 0, "valence_spin_splitting_coefficient_α_eV_Å": 0, "conduction_spin_splitting_meV": 0, "conduction_spin_splitting_coefficient_α_eV_Å": 0}, "structure": {"cell": {"a": 8.318, "b": 8.289, "c": 11.456, "beta": 117.79}, "sites": [["Sn", "4e", -0.0096, 0.2375, 0.1014], ["Sn", "4e", 0.4488, 0.6538, 0.6984], ["Ge", "4e", 0.2966, 0.216, 0.477], ["S", "4e", 0.0544, 0.1288, 0.9095], ["S", "4e", 0.248, 0.0331, 0.6008], ["S", "4e", 0.3046, 0.1191, 0.298], ["S", "4e", 0.4406, 0.6756, 0.3909]], "relaxed_in": "r²SCAN+rVV10", "starting_structure": "a guess, made by putting other elements into another crystal's structure, and relaxing or resizing it with learned potentials"}, "ground_state": {"method": "r²SCAN+rVV10", "program": "dft", "energy_above_hull_meV_per_atom": 22, "magnetic_order": "none"}, "notes_on_the_results": {"notes": ["Without the coupling, neither edge is a threefold level that lies clear of the other bands, so no split-off energy is given."]}, "run_times": {"this_property": ["r²SCAN single point (28 atoms, 18 k-points): 16 s on 4 vCPUs (AMD EPYC).", "r²SCAN single point (28 atoms, 60 k-points): 13 s on 16 vCPUs (AMD EPYC).", "r²SCAN single point with band energies, 3 runs (28 atoms, 18 k-points): from 10 s (bands at 10 k-points) to 20 s (bands at 51 k-points) on 16 vCPUs (AMD EPYC), summing to 42 s.", "r²SCAN+SOC single point with band energies (28 atoms, 18 k-points, with a search for the band edges over many further k-points): 33 s on 16 vCPUs (AMD EPYC).", "Together these used 25 vCPU-minutes."]}}